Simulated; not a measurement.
{"formula": "K3Ag2PdBr9", "space_group": "P-3m1", "property": "band gap", "method": {"name": "HSE06, without phonons or spin–orbit coupling", "program": "dft", "known_error": "In our tests HSE06 closed several narrow gaps, of up to 0.3 eV, and an optical one of 0.75 eV. A zero can also be false where the real crystal has a lower symmetry."}, "notes": ["The calculation keeps the crystal's symmetry, so it could miss a gap that needs orbitals or charges to order, or atoms to pair."], "caution": "The crystal's structure or ground state is in some doubt; see the notes after the results.", "structure": {"cell": {"a": 7.475, "c": 9.066}, "sites": [["K", "1a", 0, 0, 0], ["K", "2d", "1/3", "2/3", 0.315], ["Ag", "2d", "1/3", "2/3", 0.8279], ["Pd", "1b", 0, 0, 0.5], ["Br", "3e", 0.5, 0, 0], ["Br", "6i", 0.1605, 0.8395, 0.6605]], "relaxed_in": "r²SCAN+rVV10", "starting_structure": "a calculated one from the Alexandria database"}, "values": {"band_gap_eV": 0.0}, "ground_state": {"method": "r²SCAN+rVV10", "program": "dft", "energy_above_hull_meV_per_atom": 22, "band_gap_eV": 0.0, "magnetic_order": "none"}, "notes_on_the_results": {"notes": ["The remaining notes are on the crystal's structure and ground state.", "In our runs, under 1% of the halogen-rich crystals that began from a measured structure were metals without moments. So the real crystal may distort, split its valences or take moments, and have a gap, though HSE06 seldom opened one in such a metal's own structure."]}, "run_times": {"this_property": ["HSE06 single point with band energies (15 atoms, 36 k-points, bands at 4 k-points): 56 s on 16 vCPUs (Intel Xeon).", "HSE06 single point (15 atoms, 36 k-points): 25 s on 16 vCPUs (Intel Xeon).", "Together these used 22 vCPU-minutes."]}}